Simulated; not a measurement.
{"molecule": "In(OH)3", "what": "The cross section and rate for the ionisation of trihydroxoindium by electrons, with its polarisability, in the gas", "formula": "H3InO3", "ligands": {"OH": "hydroxo"}, "about": "Each species is calculated as one molecule in vacuum, in its lowest form found. Molecules are chosen to fill series, and some have never been made.", "series": ["The ions of M(OH)3, in the gas", "The ions of In(OH)2X, in the gas", "The ions of InX3, in the gas", "The ions of InH₃₋ₙ(OH)ₙ, in the gas", "The ions of InMe₃₋ₙ(OH)ₙ, in the gas", "The ions of InF₃₋ₙ(OH)ₙ, in the gas", "The ions of InCl₃₋ₙ(OH)ₙ, in the gas", "The ions of In(OH)ₙ, in the gas"], "method": {"structure": "The lowest form found of the neutral, a singlet, from starts that the learned potential OrbMol-v2 proposed. It was relaxed in ωB97X-D3(BJ), in PySCF.", "cross_section": "The binary-encounter-Bethe (BEB) model of Kim and Rudd (Phys. Rev. A 50, 3954), a formula with no fitted constant, on the binding and kinetic energies of Hartree–Fock orbitals from PySCF 2.15.1. Those are in def2-TZVP. The level with the largest share (96%) of the orbital that ωB97X-D3(BJ)'s ion lacks is moved to ωB97M-V's vertical ionisation energy, as is any that lies above that, and the others keep Hartree–Fock's energies, which are often too deep. The rates depend strongly on those levels, so they're rougher than the peak. It's the total over all the ions that a collision gives, but leaves out excitation followed by autoionisation. Orbitals of like energies are listed together. Atoms beyond Ne have that basis uncontracted, and SBKJC core potentials, after Huo and Kim (Chem. Phys. Lett. 319, 576). Ionisation from those cores is left out.", "on_G₀W₀'s_levels": "The same sum, on ωB97X-D3(BJ)'s orbitals in that basis, with their binding energies from PySCF's G₀W₀ (density-fitted, by analytic continuation), and with no level moved. Each estimates a band of the photoelectron spectrum, without spin–orbit coupling, though beyond about 20 eV a real band often breaks up into satellites. Levels that DFT puts deeper than 40 eV only keep DFT's energies, and are marked so. A level's make-up is Löwdin's, in the free atoms' orbitals.", "dipole_and_polarisability": "ωB97M-V without its VV10 term, in PySCF, with all electrons in x2c-TZVPPall and diffuse functions. The polarisability is the electronic part alone, from the dipole in small static fields."}, "checks_against_measurements": ["On 13 measured peak cross sections of main-group molecules (etchants, CO2 and halides of Si, Ga, Ge and Sn), BEB on Hartree–Fock's levels is off by a mean of 1.54 Å² (20.6%), and it misses the limits that were set beforehand (20% in values, 50% in their differences, and 85% of those with the right sign). Its mean signed error is -9.8%, and its largest is 3.71 Å². Its differences between related molecules are 38% off, and 10 of the 11 that are clearly not zero have the right sign. On those 13, BEB on G₀W₀'s levels is off by 22.7%, and misses the limits too. On 7 more (alcohols, oxides of nitrogen and C2H2), which are too few to judge, the two are off by 12.5% and 20.6%, or 16.1% and 19.5% with a rough value for SiMe4.", "The rates, and the cross sections away from the peak, aren't checked.", "On 240 measured photoelectron bands up to 20 eV, of 50 small closed-shell molecules with no metal (matched in order), G₀W₀ is off by a mean of 0.24 eV (1.6%) and at most 1.0 eV, which passes the limit of 3% that was set beforehand. On 58 measured first bands of closed shells, many with heavy atoms, G₀W₀ is off by a mean of 0.15 eV (1.3%) and at most 0.5 eV, which passes the limit of 3% that was set beforehand. Radicals' aren't checked.", "On 16 measured polarisabilities (of hydrides, halides, three metallocenes and OsO4), ωB97M-V is off by a mean of 0.31 Å³ (3.6%), which passes the limit of 6% that was set beforehand, as do its trends. It had no case like this one, so this counts as unchecked."], "vertical_ionisation_energy_eV": {"ωB97M-V": 11.36, "PBE0-D3(BJ)": 10.84, "r²SCAN-D4": 10.4, "B2GP-PLYP-D3(BJ)": 11.42, "CCSD(T)": 11.46}, "Hartree–Fock_orbitals_[binding_eV,kinetic_eV,electrons]": [[13.1, 61.2, 8, "moved to the ionisation energy"], [13.6, 54.7, 2], [14.6, 55.5, 2], [17.2, 54.3, 4], [17.9, 48.7, 2], [28.6, 120.8, 10], [35.3, 73.0, 6], [98.0, 89.5, 6], [145.2, 59.6, 2], [559.0, 794.5, 6]], "BEB_cross_section_Å²": {"12 eV": 0.159, "15 eV": 1.03, "20 eV": 2.77, "30 eV": 5.46, "50 eV": 8.29, "70 eV": 9.31, "100 eV": 9.58, "200 eV": 8.35, "500 eV": 5.33, "1000 eV": 3.36}, "its_peak": {"eV": 94, "Å²": 9.58}, "BEB_rate_coefficient_for_Maxwellian_electrons_m³_per_s": {"kT = 2 eV": {"value": 1.4e-16, "with_the_methods'_highest_and_lowest_ionisation_energies": [1.3e-16, 2.5e-16]}, "kT = 3 eV": {"value": 1.3e-15, "with_the_methods'_highest_and_lowest_ionisation_energies": [1.3e-15, 2e-15]}, "kT = 5 eV": {"value": 9.8e-15, "with_the_methods'_highest_and_lowest_ionisation_energies": [9.6e-15, 1.3e-14]}, "kT = 10 eV": {"value": 5.5e-14, "with_the_methods'_highest_and_lowest_ionisation_energies": [5.5e-14, 6.5e-14]}}, "on_G₀W₀'s_levels": {"G₀W₀_levels_[binding_eV,kinetic_eV,electrons,make-up]": [[11.5, 62.1, 4, "99% O 2p"], [11.8, 63.7, 4, "92% O 2p"], [12.1, 54.0, 2, "88% O 2p"], [13.2, 57.3, 2, "79% O 2p"], [15.9, 56.9, 4, "71% O 2p"], [16.8, 48.4, 2, "66% O 2p"], [25.1, 117.5, 6, "91% In 4d"], [25.5, 120.8, 4, "99% In 4d"], [30.4, 73.7, 6, "72% O 2s"], [85.7, 89.8, 6, "100% In 4p", "DFT's"], [128.8, 60.4, 2, "99% In 4s", "DFT's"], [522.6, 793.9, 6, "100% O 1s", "DFT's"]], "BEB_cross_section_Å²": {"12 eV": 0.0858, "15 eV": 1.08, "20 eV": 3.01, "30 eV": 5.9, "50 eV": 9.0, "70 eV": 10.1, "100 eV": 10.3, "200 eV": 8.98, "500 eV": 5.73, "1000 eV": 3.6}, "its_peak": {"eV": 94, "Å²": 10.3}, "BEB_rate_coefficient_for_Maxwellian_electrons_m³_per_s": {"kT = 2 eV": 1.4e-16, "kT = 3 eV": 1.4e-15, "kT = 5 eV": 1e-14, "kT = 10 eV": 6e-14}, "agreement": "Its first level, at 11.46 eV, is 1% above ωB97M-V's vertical ionisation energy. Its peak is 8% above that on Hartree–Fock's levels, and its rate at kT = 3 eV is 4% above theirs."}, "in_ωB97M-V": {"dipole_moment_D": 0.01, "mean_polarisability_Å³": 6.93}, "atoms_in_ωB97X-D3(BJ)_Å": "In 0.000 0.000 0.000; O -0.123 -1.420 1.362; H -0.471 -1.104 2.200; O 0.677 -0.418 -1.803; H 0.915 -1.344 -1.907; O -0.558 1.837 0.445; H -0.456 2.447 -0.291", "run_times": ["ωB97X-D3(BJ) relaxations of a neutral species, with its vibrations, and its single points in four functionals and with spin–orbit coupling, and its ions at that structure, its Hartree–Fock orbitals and its dipole in small fields, in PySCF (7 atoms): 335 s on 4 vCPUs (Intel Xeon).", "ωB97X-D3(BJ) single points of a neutral and its cation, with the neutral's Hartree–Fock orbitals and G0W0 levels, in PySCF (7 atoms): 21 s on 4 vCPUs (AMD EPYC)."]}